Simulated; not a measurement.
{"series": "Ions by the loss of NEtMe from Sn(NEtMe)ₙ, in the gas", "what_changes": "the number of NEtMe ligands, n", "about": "These values are gathered from the members' own records, and the series may have further members that aren't given here. A pair of members is compared in the methods that have both. The methods disagree on it if two put it in opposite orders, each by more than any stated margin, and it's otherwise too close to tell if one is within that margin. Signs are counted likewise. A percentage is null where the mean size is within the margin. Agreement between methods doesn't show that they're right.", "quantities": [{"quantity": "the threshold at 0 K of dissociative attachment, with the electron on what is lost, in eV", "methods_and_checks": ["A threshold is the least energy that an electron has to bring for the parts at rest, with no barrier or resonance calculated, and a negative one means that the step gives out energy. Single points in PySCF, in a triple-zeta basis with diffuse functions (quadruple zeta for CCSD(T)), on ωB97X-D3(BJ) structures, with a shared spin–orbit shift and, unless the value is vertical, zero-point energy. A member may never have been made. Each ion has the lowest form that any start reached. Other isomers weren't searched for, and may lie lower. Thresholds of attachment aren't checked against measurements."], "members": [{"member": "e⁻ + Sn(NEtMe) → Sn + NEtMe⁻", "note": "One determinant may give only part of the spin–orbit lowering of the free Sn, so thresholds that produce it may be too high.", "ωB97M-V": 1.86, "PBE0-D3(BJ)": 1.92, "r²SCAN-D4": 1.9, "B2GP-PLYP-D3(BJ)": 2.01, "CCSD(T)": 1.93}, {"member": "e⁻ + Sn(NEtMe)2 → Sn(NEtMe) + NEtMe⁻", "ωB97M-V": 1.97, "PBE0-D3(BJ)": 1.92, "r²SCAN-D4": 1.85, "B2GP-PLYP-D3(BJ)": 2.03}, {"member": "e⁻ + Sn(NEtMe)3 → Sn(NEtMe)2 + NEtMe⁻", "ωB97M-V": 0.18, "PBE0-D3(BJ)": 0.27, "r²SCAN-D4": 0.26, "B2GP-PLYP-D3(BJ)": 0.16}, {"member": "e⁻ + Sn(NEtMe)4 → Sn(NEtMe)3 + NEtMe⁻", "ωB97M-V": 1.92, "PBE0-D3(BJ)": 1.71, "r²SCAN-D4": 1.43, "B2GP-PLYP-D3(BJ)": 1.86}], "agreement": {"margin": 0.05, "all methods": {"on_each_member's_sign": {"agree": 4, "disagree": 0}, "on_each_pair's_order": {"agree": 3, "disagree": 1, "too_close_to_tell": 2}}, "PBE0-D3(BJ) against ωB97M-V": {"on_each_member's_sign": {"agree": 4, "disagree": 0}, "on_each_pair's_order": {"agree": 3, "disagree": 1, "too_close_to_tell": 2}, "mean_difference": -0.0275, "mean_absolute_difference_as_percent_of_the_mean_size": 6.9, "mean_absolute_difference_in_changes_between_members_as_percent_of_their_mean_size": 18.6}, "r²SCAN-D4 against ωB97M-V": {"on_each_member's_sign": {"agree": 4, "disagree": 0}, "on_each_pair's_order": {"agree": 3, "disagree": 1, "too_close_to_tell": 2}, "mean_difference": -0.123, "mean_absolute_difference_as_percent_of_the_mean_size": 12.3, "mean_absolute_difference_in_changes_between_members_as_percent_of_their_mean_size": 34.4}, "B2GP-PLYP-D3(BJ) against ωB97M-V": {"on_each_member's_sign": {"agree": 4, "disagree": 0}, "on_each_pair's_order": {"agree": 3, "disagree": 1, "too_close_to_tell": 2}, "mean_difference": 0.0325, "mean_absolute_difference_as_percent_of_the_mean_size": 4.9, "mean_absolute_difference_in_changes_between_members_as_percent_of_their_mean_size": 13.1}}}, {"quantity": "the threshold at 0 K of dissociative ionisation, in eV", "methods_and_checks": ["A threshold is the least energy that an electron has to bring for the parts at rest, with no barrier or resonance calculated, and a negative one means that the step gives out energy. Single points in PySCF, in a triple-zeta basis with diffuse functions (quadruple zeta for CCSD(T)), on ωB97X-D3(BJ) structures, with a shared spin–orbit shift and, unless the value is vertical, zero-point energy. A member may never have been made. Each ion has the lowest form that any start reached. Other isomers weren't searched for, and may lie lower. The check that follows covers only the members that are marked as within it. On 16 measured thresholds of dissociative ionisation (of halomethanes, three hydrides and three carbonyls), ωB97M-V is off by a mean of 0.25 eV (2.1%), which passes the limit of 3% that was set beforehand, as do its trends."], "members": [{"member": "e⁻ + Sn(NEtMe) → Sn⁺ + NEtMe + 2 e⁻", "ωB97M-V": 9.47, "PBE0-D3(BJ)": 9.57, "r²SCAN-D4": 9.65, "B2GP-PLYP-D3(BJ)": 9.64, "CCSD(T)": 9.69}, {"member": "e⁻ + Sn(NEtMe)2 → Sn(NEtMe)⁺ + NEtMe + 2 e⁻", "ωB97M-V": 8.63, "PBE0-D3(BJ)": 8.53, "r²SCAN-D4": 8.51, "B2GP-PLYP-D3(BJ)": 8.65}, {"member": "e⁻ + Sn(NEtMe)3 → Sn(NEtMe)2⁺ + NEtMe + 2 e⁻", "ωB97M-V": 7.74, "PBE0-D3(BJ)": 7.61, "r²SCAN-D4": 7.55, "B2GP-PLYP-D3(BJ)": 7.69}, {"member": "e⁻ + Sn(NEtMe)4 → Sn(NEtMe)3⁺ + NEtMe + 2 e⁻", "note": "In ωB97M-V the form found of Sn(NEtMe)3⁺ lies 0.11 eV above Sn(NEtMe)2 and NEtMe⁺ (rearranged), so it's at best metastable, and a loose complex of those would be lower.", "ωB97M-V": 8.54, "PBE0-D3(BJ)": 8.29, "r²SCAN-D4": 8.17, "B2GP-PLYP-D3(BJ)": 8.43}], "agreement": {"margin": 0.05, "all methods": {"on_each_member's_sign": {"agree": 4, "disagree": 0}, "on_each_pair's_order": {"agree": 6, "disagree": 0}}, "PBE0-D3(BJ) against ωB97M-V": {"on_each_member's_sign": {"agree": 4, "disagree": 0}, "on_each_pair's_order": {"agree": 6, "disagree": 0}, "mean_difference": -0.095, "mean_absolute_difference_as_percent_of_the_mean_size": 1.7, "mean_absolute_difference_in_changes_between_members_as_percent_of_their_mean_size": 20.5}, "r²SCAN-D4 against ωB97M-V": {"on_each_member's_sign": {"agree": 4, "disagree": 0}, "on_each_pair's_order": {"agree": 6, "disagree": 0}, "mean_difference": -0.125, "mean_absolute_difference_as_percent_of_the_mean_size": 2.5, "mean_absolute_difference_in_changes_between_members_as_percent_of_their_mean_size": 32.6}, "B2GP-PLYP-D3(BJ) against ωB97M-V": {"on_each_member's_sign": {"agree": 4, "disagree": 0}, "on_each_pair's_order": {"agree": 6, "disagree": 0}, "mean_difference": 0.0075, "mean_absolute_difference_as_percent_of_the_mean_size": 1.0, "mean_absolute_difference_in_changes_between_members_as_percent_of_their_mean_size": 17.2}}}, {"quantity": "the threshold at 0 K of dissociative attachment, with the electron on what remains, in eV", "methods_and_checks": ["A threshold is the least energy that an electron has to bring for the parts at rest, with no barrier or resonance calculated, and a negative one means that the step gives out energy. Single points in PySCF, in a triple-zeta basis with diffuse functions (quadruple zeta for CCSD(T)), on ωB97X-D3(BJ) structures, with a shared spin–orbit shift and, unless the value is vertical, zero-point energy. A member may never have been made. Each ion has the lowest form that any start reached. Other isomers weren't searched for, and may lie lower. Thresholds of attachment aren't checked against measurements."], "members": [{"member": "e⁻ + Sn(NEtMe) → Sn⁻ + NEtMe", "ωB97M-V": 1.32, "PBE0-D3(BJ)": 1.17, "r²SCAN-D4": 1.04, "B2GP-PLYP-D3(BJ)": 1.46, "CCSD(T)": 1.32}, {"member": "e⁻ + Sn(NEtMe)2 → Sn(NEtMe)⁻ + NEtMe", "ωB97M-V": 1.89, "PBE0-D3(BJ)": 1.69, "r²SCAN-D4": 1.57, "B2GP-PLYP-D3(BJ)": 2.0}, {"member": "e⁻ + Sn(NEtMe)3 → Sn(NEtMe)2⁻ + NEtMe", "ωB97M-V": 0.29, "PBE0-D3(BJ)": 0.26, "r²SCAN-D4": 0.21, "B2GP-PLYP-D3(BJ)": 0.35}, {"member": "e⁻ + Sn(NEtMe)4 → Sn(NEtMe)3⁻ + NEtMe", "ωB97M-V": 0.14, "PBE0-D3(BJ)": 0.05, "r²SCAN-D4": -0.2, "B2GP-PLYP-D3(BJ)": 0.16}], "agreement": {"margin": 0.05, "all methods": {"on_each_member's_sign": {"agree": 3, "disagree": 1}, "on_each_pair's_order": {"agree": 6, "disagree": 0}}, "PBE0-D3(BJ) against ωB97M-V": {"on_each_member's_sign": {"agree": 3, "disagree": 0, "too_close_to_tell": 1}, "on_each_pair's_order": {"agree": 6, "disagree": 0}, "mean_difference": -0.118, "mean_absolute_difference_as_percent_of_the_mean_size": 12.9, "mean_absolute_difference_in_changes_between_members_as_percent_of_their_mean_size": 9.1}, "r²SCAN-D4 against ωB97M-V": {"on_each_member's_sign": {"agree": 3, "disagree": 1}, "on_each_pair's_order": {"agree": 6, "disagree": 0}, "mean_difference": -0.255, "mean_absolute_difference_as_percent_of_the_mean_size": 28.0, "mean_absolute_difference_in_changes_between_members_as_percent_of_their_mean_size": 13.1}, "B2GP-PLYP-D3(BJ) against ωB97M-V": {"on_each_member's_sign": {"agree": 4, "disagree": 0}, "on_each_pair's_order": {"agree": 6, "disagree": 0}, "mean_difference": 0.0825, "mean_absolute_difference_as_percent_of_the_mean_size": 9.1, "mean_absolute_difference_in_changes_between_members_as_percent_of_their_mean_size": 6.5}}}]}